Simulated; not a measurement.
{"film": "hydrogenated amorphous silicon, with 10% H", "guest": "Mn", "charge": "0", "method": "Plane-wave PAW DFT in our DFT code, at Γ, in fixed periodic cells with one added atom of the guest. Many starts were proposed by a learned potential, and r²SCAN found every structure here, with a cutoff of 330 eV, coarse grids and a held total spin. Energies are single points at those structures, with a free spin and the program's search for lower electronic states, in r²SCAN, r²SCAN+rVV10 and PBEsol at 570 eV, and in HSE06 and DD-PBE0 at 510 eV. (The cutoffs are smooth, and the program's warnings quote their upper ends, 10% higher.) Another method may prefer another site, spin or path than r²SCAN's. DD-PBE0 is PBE0 with 1/ε∞ of exact exchange, here 0.09. A full shell with a wide gap was tested for a magnetic state only in r²SCAN. There is no spin–orbit coupling, and no thermal or zero-point term. A cell's highest filled and lowest empty Kohn–Sham levels are given where they lie at the guest, shifted for its images, which can put them outside the gap.", "cells": "The film is modelled by 6 periodic cells, with no surface, which were chosen from 20 for a low energy, a wide gap and few dangling bonds. First learned NEP potentials quenched them from the melt at a median rate of about 20 K/ps and a chosen density, with springs against gas molecules, and the learned PET-MAD-S 1.6 annealed those. r²SCAN, in an earlier build of our DFT code, then aged each by keeping whichever of over 100 local disturbances lowered it, and r²SCAN+rVV10 relaxed it to zero stress. This record uses 3 of them.", "check_against_measurements": "This has only loose comparisons, with trap-limited diffusion in amorphous silicon without hydrogen. r²SCAN's barriers of Cu⁺, Ag⁺ and Li⁺ are 9%, 27% and 41% under those, and neutral Au's is 29% over. In the method's main check, which it missed, singly charged ions' barriers in SiO₂ and As₂Se₃ were about a quarter too low.", "known_errors": "Cells' barriers scatter by a median 21% of their mean. A missed chain leaves a barrier too high, and a missed site too low. Searched twice as hard from another seed, 11 barriers under 2.8 eV moved by a mean of 7% (37% at worst). Higher ones are usually too high: 11 moved by a mean of 12% (39% at worst), mostly downwards. The RPA, at r²SCAN's structures, differed from 113 full shells' barriers by a mean of 4%, and VASP's r²SCAN from 14 barriers by 1%. In cells four times as large, 9 barriers at charge +1 moved by a mean of 1.4%, and 3 other saddles weren't found again. Real films have rarer and deeper traps, and other defects, than a few small cells do.", "film_alone": {"atoms_in_a_cell": {"H": 12, "Si": 108}, "density_g_per_cm3": 2.16, "r²SCAN_permittivity_at_Γ_as_a_median_of_three_cells": {"static": 11.52, "optical": 11.04}, "gap_at_Γ_eV": {"r²SCAN": 1.27, "r²SCAN+rVV10": 1.26, "PBEsol": 1.04, "HSE06": 1.65, "DD-PBE0": 1.51}}, "definitions": "A cell's barrier is the highest top on the lowest chain of hops found that takes the guest from its lowest site to a site at least 10 Å away, and counts from the lowest site. The search, in r²SCAN, pulled the guest from the low sites in many directions, ran elastic bands between some of them, converged the saddles that mattered, and relaxed to both sides of each. The other methods were run only at the first site and r²SCAN's one or two highest tops, so they can miss their own highest. It's that atom's own barrier, with no field and no other defect. The charge is the whole cell's, and the barrier has no correction for its images. The film's strain energy is that of its atoms as they stand, with the guest taken away, over the untouched film. Its lasting change compares the last site with the first, each emptied and relaxed. Two of the film's atoms count as bonded up to 0.33 Å over their covalent radii's sum, unless both are Si, Ge, B or P and they share two or more N, O or C neighbours. A bond is listed as broken or made only if their distance also changes by over 0.5 Å, and a metal's contacts with metals, Si or Ge aren't listed.", "this_charge's_mean_energy_over_the_stablest_at_mid-gap_eV": {"r²SCAN": 0.0, "HSE06": 0.0}, "methods_spread_percent_of_r²SCAN's": 5, "methods_agree_on_the_cells'_order": true, "by_cell": {"cell 1": {"search": "155 pulls and 16 bands met 108 sites and 3 converged saddles, in 12,965 force calls, of which the last 4,714 gained little or nothing.", "r²SCAN": {"lowest_site": {"film's_bonds_changed": {"broken": {"Si–Si": 1}}, "neighbours_Å": "Si 2.43, Si 2.56, Si 2.58, Si 2.61, Si 2.77, Si 2.79, Si 2.79, Si 2.85", "cell's_moment_μB": 5.0, "guest's_Hirshfeld_moment_μB": 3.85, "highest_filled_level": {"over_the_film's_valence_edge_eV": 0.33, "share_on_the_guest": 0.06}, "film's_strain_energy_eV": 1.09, "atoms_within_3.6_Å_of_the_guest_xyz": "Si 1.85 -1.37 -0.77; Si -2.29 -1.06 0.43; Si 0.68 2.14 -1.28; Si 0.08 1.01 2.40; Si -0.42 2.64 0.73; Si -0.51 -1.35 2.39; Si -1.54 -1.57 -1.73; Si -0.65 0.41 -2.74; Si 0.26 -3.05 -1.22"}, "highest_top": {"distance_from_the_lowest_site_Å": 7.8, "film's_bonds_changed_since_then": "none", "neighbours_Å": "H 1.82, Si 2.40, Si 2.50, Si 2.70, Si 2.71, Si 2.98, Si 3.02", "cell's_moment_μB": 3.0, "guest's_Hirshfeld_moment_μB": 3.71, "highest_filled_level": {"over_the_film's_valence_edge_eV": 0.45, "share_on_the_guest": 0.37}, "film's_strain_energy_eV": 1.06}, "hops": [{"top_eV": 1.01, "top_is": "the highest point of a pull or a band, as no saddle converged", "neighbours_at_the_top_Å": "Si 2.41, Si 2.58, Si 2.62, Si 2.65, Si 2.89, Si 2.93", "next_site_eV": 0.49, "neighbours_there_Å": "Si 2.42, Si 2.42, Si 2.49, Si 2.63, Si 2.66, Si 2.68, Si 2.82", "guest_moves_Å": 3.1, "film's_largest_move_Å": 0.4, "lesser_sites_passed": 1}, {"top_eV": 1.04, "top_is": "the highest point of a pull or a band, as no saddle converged", "neighbours_at_the_top_Å": "Si 2.36, Si 2.39, Si 2.50, Si 2.58, Si 2.80, Si 2.96, Si 2.99", "next_site_eV": 0.13, "neighbours_there_Å": "Si 2.42, Si 2.43, Si 2.46, Si 2.74, Si 2.79, Si 2.81", "guest_moves_Å": 2.1, "film's_largest_move_Å": 1.4}, {"top_eV": 1.77, "top_is": "the highest point of a pull or a band, as no saddle converged", "neighbours_at_the_top_Å": "Si 2.33, Si 2.39, Si 2.51, Si 2.54, Si 2.55, Si 2.96, Si 2.97", "next_site_eV": 1.58, "neighbours_there_Å": "Si 2.42, Si 2.50, Si 2.51, Si 2.52, Si 2.56, Si 2.75, Si 2.83, Si 2.85, Si 2.88", "guest_moves_Å": 4.2, "film's_largest_move_Å": 0.7, "lesser_sites_passed": 1}, {"top_eV": 1.9, "top_is": "the highest point of a pull or a band, as no saddle converged", "neighbours_at_the_top_Å": "Si 2.47, Si 2.47, Si 2.52, Si 2.52, Si 2.61, Si 2.70, Si 2.83, Si 2.87, Si 3.06", "next_site_eV": 1.59, "neighbours_there_Å": "H 1.65, Si 2.55, Si 2.56, Si 2.61, Si 2.67, Si 2.88", "guest_moves_Å": 1.8, "film's_largest_move_Å": 1.4, "lesser_sites_passed": 1}, {"top_eV": 1.95, "top_is": "the highest point of a pull or a band, as no saddle converged", "neighbours_at_the_top_Å": "H 1.82, Si 2.40, Si 2.50, Si 2.70, Si 2.71, Si 2.98, Si 3.02", "next_site_eV": 1.58, "neighbours_there_Å": "Si 2.39, Si 2.47, Si 2.50, Si 2.57, Si 2.62, Si 2.71, Si 2.75", "guest_moves_Å": 3.1, "film's_largest_move_Å": 0.8, "lesser_sites_passed": 1}, {"top_eV": 1.84, "top_is": "the highest point of a pull or a band, as no saddle converged", "neighbours_at_the_top_Å": "Si 2.36, Si 2.39, Si 2.43, Si 2.49, Si 2.86, Si 2.90, Si 3.07", "next_site_eV": 1.51, "neighbours_there_Å": "Si 2.27, Si 2.45, Si 2.48, Si 2.49, Si 2.57, Si 2.59, Si 2.63", "guest_moves_Å": 2.0, "film's_largest_move_Å": 0.7}], "film's_bonds_changed_at_the_end": {"broken": {"Si–Si": 1}, "made": {"Si–Si": 1}}, "lasting_change_in_the_film_eV": 0.0}}, "cell 2": {"search": "112 pulls and 11 bands met 78 sites and 3 converged saddles, in 8,135 force calls, of which the last 4,432 gained little or nothing.", "r²SCAN": {"lowest_site": {"film's_bonds_changed": "none", "neighbours_Å": "H 1.76, Si 2.32, Si 2.37, Si 2.48, Si 2.59, Si 2.70, Si 2.82", "cell's_moment_μB": 3.0, "guest's_Hirshfeld_moment_μB": 2.9, "highest_filled_level": {"over_the_film's_valence_edge_eV": 0.46, "share_on_the_guest": 0.32}, "lowest_empty_level": {"over_the_film's_valence_edge_eV": 1.26, "share_on_the_guest": 0.26}, "film's_strain_energy_eV": 0.67, "atoms_within_3.6_Å_of_the_guest_xyz": "H -0.76 1.28 0.93; Si 1.78 0.55 -1.39; Si -1.40 -1.87 -0.39; Si -0.78 1.69 -1.63; Si 0.21 1.18 2.22; Si 0.74 -2.30 0.92; Si -2.46 0.15 -1.12; Si 1.78 -0.55 2.12"}, "highest_top": {"distance_from_the_lowest_site_Å": 7.9, "film's_bonds_changed_since_then": "none", "neighbours_Å": "Si 2.30, Si 2.38, Si 2.43, Si 2.60, Si 2.75, Si 2.80, Si 2.90", "cell's_moment_μB": 3.0, "guest's_Hirshfeld_moment_μB": 3.09, "highest_filled_level": {"over_the_film's_valence_edge_eV": 0.91, "share_on_the_guest": 0.39}, "film's_strain_energy_eV": 0.4, "atoms_within_3.6_Å_of_the_guest_xyz": "Si 2.22 0.60 0.08; Si -0.97 1.55 1.51; Si -2.38 -0.27 0.38; Si 0.59 2.53 0.15; Si 1.90 -1.66 1.10; Si -1.52 -2.23 -0.77; Si 1.90 0.02 -2.19; Si 0.74 -2.98 -0.47; Si -0.71 0.19 3.34"}, "hops": [{"top_eV": 0.59, "neighbours_at_the_top_Å": "Si 2.34, Si 2.35, Si 2.42, Si 2.66, Si 2.82", "next_site_eV": 0.05, "neighbours_there_Å": "Si 2.31, Si 2.45, Si 2.45, Si 2.52, Si 2.75, Si 2.83", "guest_moves_Å": 2.3, "film's_largest_move_Å": 0.5}, {"top_eV": 0.78, "top_is": "the highest point of a pull or a band, as no saddle converged", "neighbours_at_the_top_Å": "Si 2.32, Si 2.42, Si 2.45, Si 2.49, Si 2.58, Si 2.73, Si 2.74", "next_site_eV": 0.55, "neighbours_there_Å": "Si 2.27, Si 2.30, Si 2.38, Si 2.44, Si 2.48, Si 2.54, Si 3.00", "guest_moves_Å": 2.4, "film's_largest_move_Å": 0.3}, {"top_eV": 0.77, "top_is": "the highest point of a pull or a band, as no saddle converged", "neighbours_at_the_top_Å": "Si 2.27, Si 2.32, Si 2.32, Si 2.35, Si 2.39, Si 2.89", "next_site_eV": 0.34, "neighbours_there_Å": "Si 2.35, Si 2.48, Si 2.52, Si 2.53, Si 2.60, Si 2.74, Si 2.76, Si 2.86", "guest_moves_Å": 2.0, "film's_largest_move_Å": 0.3}, {"top_eV": 1.23, "neighbours_at_the_top_Å": "Si 2.30, Si 2.38, Si 2.43, Si 2.60, Si 2.75, Si 2.80, Si 2.90", "next_site_eV": 0.51, "neighbours_there_Å": "Si 2.36, Si 2.42, Si 2.44, Si 2.47, Si 2.57, Si 2.81, Si 3.08", "guest_moves_Å": 4.6, "film's_largest_move_Å": 0.3, "lesser_sites_passed": 2}, {"top_eV": 1.13, "top_is": "the highest point of a pull or a band, as no saddle converged", "neighbours_at_the_top_Å": "Si 2.29, Si 2.32, Si 2.34, Si 2.35, Si 3.01", "next_site_eV": 0.7, "neighbours_there_Å": "Si 2.30, Si 2.32, Si 2.34, Si 2.41, Si 2.55, Si 2.67, Si 2.99", "guest_moves_Å": 2.2, "film's_largest_move_Å": 0.3}, {"top_eV": 0.96, "top_is": "the highest point of a pull or a band, as no saddle converged", "neighbours_at_the_top_Å": "Si 2.32, Si 2.34, Si 2.38, Si 2.45, Si 2.50, Si 3.02", "next_site_eV": 0.7, "neighbours_there_Å": "Si 2.35, Si 2.39, Si 2.46, Si 2.54, Si 2.55, Si 2.73, Si 2.74", "guest_moves_Å": 1.3, "film's_largest_move_Å": 0.3}], "film's_bonds_changed_at_the_end": "none", "lasting_change_in_the_film_eV": 0.0}}}, "doubts": ["Some of these results are doubtful; see the notes after them."], "notes_on_the_results": {"doubts": ["At the lowest site in cell 1, in PBEsol, much of the spin lies in the film, away from the guest.", "At the highest top in cell 1, in PBEsol, an electron lies in the film, away from the guest.", "At the highest top in cell 1, in r²SCAN, r²SCAN+rVV10 and HSE06, much of the spin lies in the film, away from the guest.", "At the highest top in cell 1, the state in r²SCAN, r²SCAN+rVV10, PBEsol, HSE06 and DD-PBE0 has a moment of about 3 μB, but the structure was found with 5.", "The highest top in cell 1 is the highest point of a pull or a band, as no saddle converged, so it's rough, and more often too high than too low.", "At the lowest site in cell 3, the state in PBEsol has a moment of about 3 μB, but the structure was found with 5.", "At the lowest site in cell 3, the program questions the state or energy in PBEsol (changed_orbitals).", "At the highest top in cell 3, in PBEsol, much of the spin lies in the film, away from the guest.", "The highest top in cell 3 is the highest point of a pull or a band, as no saddle converged, so it's rough, and more often too high than too low.", "In cell 3 the guest leaves the film damaged, so a lower way probably exists, which may be a collective one."]}, "run_times": ["further relaxations at one charge, in r²SCAN at the searches' cutoff, in our DFT code, 3 runs (121 atoms): 261 to 315 s each on one H100.", "a stretch of the search for hops, in r²SCAN at the searches' cutoff, in our DFT code, 4 runs (121 atoms): 1,046 to 1,904 s each on one H100.", "bands that could complete a lower chain, in r²SCAN at the searches' cutoff, in our DFT code, 4 runs (121 atoms): 37 to 105 s each on one H100.", "single points in r²SCAN, with the search for lower states, in our DFT code, 9 runs (120 to 121 atoms): 297 to 1,109 s each on 8 vCPUs (AMD EPYC 9755).", "single points in r²SCAN, then r²SCAN+rVV10, then PBEsol, with the search for lower states, in our DFT code, 8 runs (121 atoms): 269 to 376 s each on 8 vCPUs (AMD EPYC 9755).", "single points in HSE06, then DD-PBE0, with the search for lower states, in our DFT code, 8 runs (121 atoms): 28 to 42 s each on one H100.", "relaxations of the film with the guest taken out, in r²SCAN at the searches' cutoff, in our DFT code, 3 runs (120 atoms): 1,545 to 1,819 s each on 4 vCPUs (AMD EPYC 9755)."]}